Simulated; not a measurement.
{"formula": "Rb2HgPoS", "space_group": "P2_1/m", "property": "electric field gradients and quadrupole couplings", "method": {"name": "r²SCAN+rVV10", "program": "dft", "known_error": "These runs use's own PAW data, which differ from the ground state's."}, "notes": ["The gradients are for atoms at rest. Vzz is the tensor's principal value of largest size. A coupling is the size of eQVzz/h, for the isotope's tabulated quadrupole moment Q (Stone, IAEA, INDC(NDS)-0833, 2021). A site's number counts its element's sites in the structure's order.", "Spin–orbit coupling is left out, which can move the gradients at and beside Hg and Po. In our tests it moved some heavy elements' by next to nothing, and Bi's in Bi₂Se₃ by over half.", "We haven't compared a gradient at Hg and Po with measurement, so the known error doesn't cover it.", "The remaining notes are on the crystal's structure and ground state.", "Nearly all the compounds of Po from which the hull is built are copies of like elements' compounds, so a missing competing phase is likelier than usual.", "The ground state's two gaps alone don't show whether spin–orbit coupling has inverted the bands.", "Without spin–orbit coupling, the gap in r²SCAN+rVV10 of a compound of Pb, Bi or Po can be far wider than the real one, as it is in PbTe and Bi₂Te₃.", "With spin–orbit coupling a gap in r²SCAN+rVV10 is usually too narrow, unless the bands are inverted, so it needn't be nearer the real one than the gap without."], "caution": "Some of these results are doubtful; see the notes after them.", "values": {"sites": {"Rb1": {"Vzz_1e21_V_per_m2": 5.56, "asymmetry": 0.12, "isotope": "87Rb", "quadrupole_coupling_size_MHz": 17.9, "highest_NQR_line_MHz": 8.99}, "Rb2": {"Vzz_1e21_V_per_m2": 2.87, "asymmetry": 0.04, "isotope": "87Rb", "quadrupole_coupling_size_MHz": 9.28, "highest_NQR_line_MHz": 4.64}, "Hg": {"Vzz_1e21_V_per_m2": 54.8, "asymmetry": 0.61, "Vzz_axis": "along c", "isotope": "201Hg", "quadrupole_coupling_size_MHz": 512, "highest_NQR_line_MHz": 272}, "Po": {"Vzz_1e21_V_per_m2": -71.8, "asymmetry": 0.9}, "S": {"Vzz_1e21_V_per_m2": 15.4, "asymmetry": 0.26, "isotope": "33S", "quadrupole_coupling_size_MHz": 25.8, "highest_NQR_line_MHz": 13.0}}}, "structure": {"cell": {"a": 8.261, "b": 4.721, "c": 10.466, "beta": 106.44}, "sites": [["Rb", "2e", 0.1886, 0.25, 0.3927], ["Rb", "2e", 0.2185, 0.25, 0.9739], ["Hg", "2e", 0.521, 0.25, 0.744], ["Po", "2e", 0.6919, 0.25, 0.2997], ["S", "2e", 0.8242, 0.25, 0.8202]], "relaxed_in": "r²SCAN+rVV10", "starting_structure": "a guess, made by putting other elements into another crystal's structure, with its cell estimated from like compounds, by learned potentials and a fit to DFT's volumes"}, "ground_state": {"method": "r²SCAN+rVV10", "program": "dft", "energy_above_hull_meV_per_atom": 15, "magnetic_order": "none"}, "notes_on_the_results": {"notes": ["Where the asymmetry is near 1, Vzz's sign and axis say little."]}, "run_times": {"this_property": ["r²SCAN+rVV10 single point with electric field gradients (10 atoms, 96 k-points): 37 s on 4 vCPUs (Intel Xeon)."]}}